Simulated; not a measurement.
{"formula": "C19H14O4", "space_group": "P-1", "property": "refractive index and optical absorption", "method": {"name": "r²SCAN+rVV10 by independent particles, moved to HSE06's gap, without excitons, local fields, phonons or spin–orbit coupling", "program": "dft", "known_error": "In our tests on three crystals of molecules or rare-gas atoms the refractive index was 6 to 9% too high, partly because their relaxed cells are denser than the measured ones."}, "notes": ["Local fields, which are strong in a molecule or a molecular ion, would lower the index most along its bonds, and can halve the birefringence, though they hardly changed a carbonate's.", "The onsets rest on HSE06's gap, which is too narrow in such crystals, and leave out excitons, which lower a real edge and so take back much of that error, or reverse it. In our two tests, that gap lay 0.3 and 0.4 eV above the measured edge of absorption.", "Coordinates of k are in the reciprocal axes of the conventional cell.", "The remaining notes are on the crystal's structure and ground state.", "In a crystal of molecules, the gap in r²SCAN+rVV10 was typically 35 to 45% narrower than by G₀W₀ in our tests."], "values": {"refractive_index_at_long_wavelengths": 1.81, "electronic_permittivity": 3.26, "refractive_index_at_589_nm": 1.86, "refractive_index_at_589_nm_by_polarisation": {"at 58° from b": 1.61, "at 34° from b": 1.97, "at 41° from c": 1.99}, "birefringence_at_long_wavelengths": 0.327, "birefringence_at_589_nm": 0.372, "abbe_number": 18, "onset_of_direct_absorption_at_1_per_μm_eV": 3.79, "onset_above_band_gap_eV": 0.08, "onset_of_direct_absorption_at_10_per_μm_eV": 3.85, "direct_absorption_at_589_nm_per_μm": 0, "efficiency_of_an_ideal_solar_cell_0.5_μm_thick_by_direct_absorption_percent": 0.3}, "structure": {"cell": {"a": 8.363, "b": 9.178, "c": 9.831, "alpha": 85.51, "beta": 81.93, "gamma": 66.48}, "sites": [["C", "2i", 0.015, 0.1602, 0.2891], ["C", "2i", 0.0356, 0.3001, 0.524], ["C", "2i", 0.0932, 0.7586, 0.4763], ["C", "2i", 0.1049, 0.8287, 0.5939], ["C", "2i", 0.142, 0.222, 0.2888], ["C", "2i", 0.1526, 0.2917, 0.406], ["C", "2i", 0.2003, 0.5168, 0.9378], ["C", "2i", 0.2251, 0.4217, 0.828], ["C", "2i", 0.2514, 0.7156, 0.059], ["C", "2i", 0.2534, 0.8777, 0.5926], ["C", "2i", 0.2535, 0.9748, 0.7086], ["C", "2i", 0.2873, 0.6197, 0.9357], ["C", "2i", 0.3192, 0.9434, 0.9591], ["C", "2i", 0.3583, 0.8139, 0.0687], ["C", "2i", 0.3452, 0.4231, 0.7145], ["C", "2i", 0.3805, 0.8884, 0.8158], ["C", "2i", 0.4026, 0.6236, 0.8181], ["C", "2i", 0.4162, 1.0029, 0.712], ["C", "2i", 0.4354, 0.5217, 0.7106], ["H", "2i", 0.008, 0.1077, 0.1964], ["H", "2i", 0.0433, 0.3538, 0.6159], ["H", "2i", 0.114, 0.5138, 0.03], ["H", "2i", 0.1284, 0.0617, 0.7522], ["H", "2i", 0.1852, 0.7518, 0.3855], ["H", "2i", 0.155, 0.344, 0.8327], ["H", "2i", 0.2316, 0.2159, 0.1965], ["H", "2i", 0.2525, 0.3392, 0.4047], ["H", "2i", 0.3256, 0.8655, 0.17], ["H", "2i", 0.3707, 0.3466, 0.6286], ["H", "2i", 0.4049, 0.1133, 0.7522], ["H", "2i", 0.4981, 0.7366, 0.0502], ["H", "2i", 0.4734, 0.4735, 0.3779], ["H", "2i", 0.4806, 0.0484, 0.3708], ["O", "2i", 0.1379, 0.7174, 0.1523], ["O", "2i", 0.2409, 0.0835, 0.9846], ["O", "2i", 0.3772, 0.836, 0.5016], ["O", "2i", 0.4878, 0.7261, 0.8007]], "relaxed_in": "r²SCAN+rVV10", "starting_structure": "a measured one from the Crystallography Open Database"}, "ground_state": {"method": "r²SCAN+rVV10", "program": "dft", "energy_above_hull_meV_per_atom": 253, "magnetic_order": "none"}, "notes_on_the_results": {"notes": ["Every transition is moved up by 0.86 eV, which makes the least direct gap 3.74 eV, as in HSE06. The band gap in HSE06 is 3.70 eV, and without phonons nothing is absorbed between the two.", "The transition across r²SCAN+rVV10's least direct gap, at the zone-boundary point k = (0, 0.5, 0.5), is forbidden or nearly so: its Kane energy 2|p|²/m is under 0.01 eV. The first transition at that point whose mean Kane energy is 1 eV or more lies 0.96 eV higher.", "Some polarisation reaches 1 per μm at 3.77 eV, and at 3.90 eV all of them do, a spread of 0.13 eV. The first polarisation lies at 23° from c and the last at 46° from b, 83° apart.", "Up to 11 eV, the mean ε₂, smoothed by 0.1 eV, has 6 peaks, of which the lowest in energy and the most prominent are 1.3 at 3.9 eV, 3.5 at 4.8 eV, 3.5 at 6.1 eV and 3.6 at 6.5 eV.", "The remaining notes are on the crystal's structure and ground state.", "Its volume ends 8% smaller than in the measured structure from which it began. The calculation leaves out thermal and zero-point expansion."]}, "run_times": {"this_property": ["HSE06 single point with band energies (74 atoms, 18 k-points, bands at 7 k-points): 57 s on 32 vCPUs (Intel Xeon).", "r²SCAN+rVV10 single point with independent-particle optics (74 atoms, 36 k-points, 285 bands, k·p interpolation between the k-points): 1.8 min on 16 vCPUs (Intel Xeon).", "r²SCAN+rVV10 single point with independent-particle optics (74 atoms, 36 k-points, 1 k-point for the optics, 102 empty bands): 49 s on 16 vCPUs (AMD EPYC).", "Together these used 72 vCPU-minutes."]}}